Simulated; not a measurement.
{"formula": "CuIr2S4", "space_group": "Fd-3m", "property": "optical response and colour of a metal", "method": {"name": "r²SCAN", "program": "dft", "known_error": "In our tests on 21 metals, its reflectance near 633 nm missed the measured one by 4 percentage points in the median, but by 19 to 28 in copper, TiN and AuAl₂, and in an earlier test by 38 in VN."}, "notes": ["The spectrum is that of independent particles, without local fields or spin–orbit coupling. The free electrons' damping isn't calculated, but taken as 0.1 eV. The transitions between bands are smeared by 0.1 eV, and their lifetimes, which would smooth peaks and dips, are left out.", "A reflectance is a flat surface's at normal incidence, and the colour is that of its mirror reflection in daylight. They and ε are means over polarisations. The film is free-standing and has that mean ε, and the sunlight is AM1.5G. The sphere is far smaller than the wavelength, and a value for a range is a mean over photon energy.", "The lowest plasmon is taken as the first energy at which ε₁ rises through zero with an ε₂ under 2, or under 5 if that zero is sharp. The strongest peak of energy loss can lie far higher."], "values": {"unscreened_plasma_energy_of_free_electrons_eV": 2.26, "lowest_plasmon_eV": 1.03, "interband_onset_eV": null, "width_of_clear_window_above_plasmon_eV": 0.0, "reflectance_percent": {"450 nm": 36, "550 nm": 36, "633 nm": 33, "650 nm": 32}, "permittivity_at_633_nm": {"ε1": 12, "ε2": 4.8}, "interband_ε2": {"0.5 eV": 30, "0.75 eV": 12, "1 eV": 2.0, "1.25 eV": 1.9, "1.5 eV": 3.6, "2 eV": 5.2, "3 eV": 13, "5 eV": 6.1}, "colour_CIELAB": {"L*": 66, "a*": -2, "b*": -1, "C*": 2}, "sunlight_absorbed_by_an_opaque_piece_percent": 65, "daylight_through_a_10_nm_film_percent": 43, "absorption_of_a_small_sphere_in_water_um2_per_um3": {"400 to 700 nm": 7.5, "700 to 1350 nm": 6.7}, "mean_interband_ε2_from_800_to_2500_nm": 8.3}, "structure": {"origin_choice": 2, "cell": {"a": 9.855}, "sites": [["Cu", "8a", 0.125, 0.125, 0.125], ["Ir", "16d", 0.5, 0.5, 0.5], ["S", "32e", 0.2599, 0.2599, 0.2599]], "relaxed_in": "r²SCAN", "starting_structure": "a measured one from the Crystallography Open Database"}, "ground_state": {"method": "r²SCAN", "program": "dft", "energy_above_hull_meV_per_atom": 0, "magnetic_order": "none"}, "notes_on_the_results": {"notes": ["With the transitions between bands, the lowest plasmon lies at 1.03 eV, where the mean ε₁ rises through zero and ε₂, with the free electrons' part, is 2.1. With such a loss a zero counts only if its width is under a fifth of its energy, and this one's is 0.11 eV, which depends on the assumed damping.", "Up to 8 eV, the mean ε₂ of the transitions between bands has local peaks of 14 at 3.2 eV and 9.2 at 6.6 eV. It is already over 1 at 0.3 eV, the lowest energy that is looked at, so no onset is given. It is over 1 at the plasmon, so no clear window, in which it would stay under 1, opens there.", "Between 0.5 and 5 eV, a small sphere of it in water absorbs with its most prominent peak at 0.96 eV, where its cross-section for each volume is 31 μm² per μm³ and ε is −2.8 + 3.2i. The sphere's plasmon needs ε₁ near −3.5 and a small ε₂."]}, "run_times": {"this_property": ["r²SCAN single point with independent-particle optics (14 atoms, 7×7×7 k-mesh, 91 empty bands): 12 min on 4 vCPUs (AMD EPYC)."]}}